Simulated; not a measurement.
{"formula": "Mg3V2Al18", "space_group": "Fd-3m", "property": "relaxed structure and formation energy", "method": {"name": "r²SCAN", "program": "dft", "known_error": "On alloys and other crystals with few anions or none in our tests, it missed measured formation enthalpies by 0.05 eV per atom and volumes by 1.5% on average. Its competing phases and elements may have used one too. Put on one zero, their energies agreed within 0.13 meV per atom in nine of ten, but about one magnetic run in fifty ended in another state."}, "notes": ["A learned potential took the relaxation's first steps, and DFT finished it. No distortion of lower symmetry was looked for, except any that an order of spins or orbitals brings, so the crystal may be unstable against one.", "The hull is built from a list of measured and predicted phases of these elements, in the same method. Most of those were relaxed by a learned potential and then loosely by DFT, which in a few left the potential's cell as it was.", "In our tests the cohesive energies of 22 transition metals missed by 0.4 eV per atom on average, and a compound carries its elements' errors in proportion.", "The states at the Fermi level are averaged over about 0.1 eV.", "A label such as Mg1 counts that element's sites, in the structure's order.", "The formation energy is relative to hcp Mg, bcc V and fcc Al.", "Our list of phases has no other structure of this formula, so none was compared."], "structure": {"origin_choice": 2, "cell": {"a": 14.478}, "sites": [["Mg", "8a", 0.125, 0.125, 0.125], ["Mg", "16c", 0, 0, 0], ["V", "16d", 0.5, 0.5, 0.5], ["Al", "48f", 0.4856, 0.125, 0.125], ["Al", "96g", 0.0584, 0.0584, 0.3257]], "relaxed_in": "r²SCAN", "before_relaxation": {"source": "a calculated one from the Materials Project", "space_group": "Fd-3m", "origin_choice": 2, "cell": {"a": 14.465}, "sites": [["Mg", "8a", 0.125, 0.125, 0.125], ["Mg", "16c", 0, 0, 0], ["V", "16d", 0.5, 0.5, 0.5], ["Al", "48f", 0.4857, 0.125, 0.125], ["Al", "96g", 0.0584, 0.0584, 0.3258]]}}, "values": {"formation_energy_eV_per_atom": -0.155, "energy_above_hull_meV_per_atom": 0, "cohesive_energy_eV_per_atom": 3.6, "band_gap_eV": 0.0, "states_at_fermi_level_per_eV_per_atom": 0.4, "unenhanced_sommerfeld_coefficient_mJ_per_K2_per_mol_of_atoms": 0.94, "density_g_per_cm3": 2.89, "volume_Å3_per_atom": 16.49, "magnetic_order": "none", "dimensions_of_bonding": 3, "is_polar": false, "nearest_neighbours_Å": {"V–Al": 2.57, "Al–Al": 2.69, "Mg–Al": 3.1, "Mg–Mg": 3.13}, "neighbours": {"Mg1": "4 Mg at 3.13 Å and 12 Al at 3.21 Å", "Mg2": "12 Al at 3.10 Å and 2 Mg at 3.13 Å", "V": "12 Al (6 at 2.57 and 6 at 2.79 Å) [icosahedron]", "Al1": "2 V at 2.57 Å and 10 Al (2 at 2.69, 4 at 2.82 and 4 at 2.85 Å)", "Al2": "8 Al at 2.69 to 2.91 Å, 1 V at 2.79 Å and 3 Mg (2 at 3.10 and 1 at 3.21 Å)"}, "lowest_mixture_of_other_formulas": [{"formula": "MgAl2", "space_group": "P6_3/mmc", "share_of_atoms": 0.391, "formation_energy_eV_per_atom": -0.012, "structure_is_from": "the Materials Project"}, {"formula": "VAl3", "space_group": "I4/mmm", "share_of_atoms": 0.348, "formation_energy_eV_per_atom": -0.336, "structure_is_from": "the Materials Project"}, {"formula": "Al", "share_of_atoms": 0.261}], "energy_above_that_mixture_meV_per_atom": -33}, "notes_on_the_results": {"notes": ["The relaxed crystal is itself among the listed phases, one from the Materials Project, and the Materials Project or the COD lists a sample in its space group.", "No lower state came from starting with parallel or opposed spins. The first, coarse run had moments, which died in the relaxation."]}, "run_times": {"relaxation_and_ground_state": ["The learned potential PET-OMat, first guess at the structure, which DFT may not use (46 atoms): 9 s on 4 vCPUs (Intel Xeon).", "r²SCAN single point (46 atoms, 16 k-points, spin-polarised): 25 s on 4 vCPUs (AMD EPYC).", "r²SCAN single point, 6 runs: from 7 s (46 atoms, 4×4×4 k-mesh, light settings) to 69 s (92 atoms, 32 k-points, spin-polarised, light settings) on 16 vCPUs, summing to 2.3 min.", "r²SCAN relaxation, 2 runs (46 atoms, 4×4×4 k-mesh, spin-polarised, 5 steps): 30 s each on 16 vCPUs (AMD EPYC).", "r²SCAN single point with band energies (46 atoms, 4×4×4 k-mesh, bands at 32 k-points): 11 s on 16 vCPUs (AMD EPYC).", "Together these used 58 vCPU-minutes."]}}